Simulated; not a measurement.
{"film": "amorphous Ga–Zn oxide (Ga:Zn = 1:2)", "defect": "one added H", "series": "Added H atoms in amorphous Ga–Zn oxide (Ga:Zn = 1:2), from site to site", "method": "Plane-wave PAW DFT in our DFT code, at the one k-point (¼, ¼, ¼) and at the film's own fixed lattice. r²SCAN found the structures, with the middle of a smooth cutoff at 330 eV in the searches and then at 540 eV. HSE06, DD-PBE0 and HISS are single points at those structures, at 510 eV. DD-PBE0 has 1/ε∞ = 0.302 of exact exchange, by the film's calculated ε∞, and HISS is a double range-separated hybrid. An even number of electrons was relaxed without spin, and then tested for a lower magnetic state in r²SCAN, but in the hybrids only at saddles with a narrow gap. \"HSE06, relaxed\" is no single point, but has each structure converged again in HSE06. At each charge DFT relaxed starting structures about the site, and for a full shell that stayed there a learned potential proposed more. The lowest form at the site was taken, which needn't be the lowest in the cell. Where hops were searched, it then settled, step by step, into any lower minimum that it reaches with its electrons kept, either over less than 0.2 eV or, if that minimum is no hop away, by a way no higher than its lowest hop. Values are for the settled form unless they say otherwise. H was searched throughout one sphere, of radius 3.5 Å about an O, so its forms lie at different places. At +1 it's a hydroxyl. At −1 it was searched as H⁻ on metal, and separately as a hydroxyl beside two electrons that metals trap within 4.2 Å of the H, and a level takes the lower of those in each method unless it says otherwise. That second search mostly began by drawing two metals together as the O between them made way. It had no learned potential, hops or settling, so how fast its form arises is unknown, and charge 0 wasn't started from it. A hop moves an O or H by over 1.5 Å to another site, or changes what an H is bonded to. It keeps any trapped electrons at every minimum and saddle on its way, and in r²SCAN has a barrier back of at least 0.15 eV. Its barrier is r²SCAN's highest saddle over the start, with no zero-point energy or correction for images. Where it has several, those within 0.1 eV of that one were tested too, and some lower ones, as where its prefactor is large. Its rate adds the waiting time over any of them that lengthens the wait by a quarter or more in some method. An untested one may still be the slowest. A rate is along that one way, and counts no time in any minimum but the start. A hop's end may fall further. A single hop may be undone, so these aren't the activation energies of diffusion. Climbing-image nudged elastic bands (NEBs) ran towards the likeliest neighbouring minima. A saddle was sought at each hump, and any that converged was relaxed down both sides, until saddles, or NEBs with no hump, joined the two ends, or a few rounds had run. The lowest hops found are given, with each sort of end in turn. Rates are from harmonic transition-state theory with quantum modes and no thermal expansion, times Skodje and Truhlar's tunnelling factor for a parabolic barrier. A prefactor is one saddle's rate divided by exp(−barrier/kT), so it includes the zero-point energy, which the barrier leaves out. Every method's rate has r²SCAN's prefactor, in which any other mode within 15 cm⁻¹ of zero counts as 15. The modes are the whole cell's, at the lower cutoff. Structures and charges are r²SCAN's. In, Ga and Zn count as bonded to O within 2.65, 2.35 and 2.5 Å, and to H within 2.45, 2.2 and 2.25. A bond to O is broken or made if it passes that by 0.15 Å on both sides. Coordinates are in Å from the O, the vacant site, the H or the middle of two H.", "film's_making": "The film is modelled by 7 cubic, periodic and stoichiometric cells of 156 atoms, with no surface and no hydrogen of their own. A learned potential cooled each from a melt, at 30 K/ps from 1,900 to 700 K, at no pressure. Most compositions were cooled more slowly, but those like this one then tend to crystallise. 1 more of this film's cells was dropped for beginning to crystallise. r²SCAN relaxed the cells to zero pressure, though a cube keeps a shear stress of about 1 GPa, and aged them: it put a vacancy (neutral, and +2) or a proton at each O, or a hydride beside each metal atom, relaxed, undid that and relaxed again, and kept any form that was over 0.04 eV lower with no O–O or metal–metal bond. A wider search can still find lower ones. A sputtered or ALD film isn't made so, and its structure may differ.", "known_errors": "At 34 sites r²SCAN's search was repeated with twice the effort and another seed. Of their 50 lowest barriers, 37 stayed within 0.05 eV. The rest moved by a median of 24%, and three several-fold, mostly as the defect began in another form. At the full cutoff and with opposite finite differences, 12 hops' r²SCAN prefactors moved by 0.08 of a decade (root mean square; 20%), but the harmonic approximation itself wasn't tested. Converged again in cells eight times as large, in r²SCAN at the lower cutoff, 61 barriers moved by 0.10 eV (root mean square; 12% of their mean), and most where the defect rearranges the film widely. Nine more had saddles whose filled level lay over r²SCAN's conduction edge or within 0.3 eV of it, and at least four of those ionised. Even with their electrons kept at the defect, the nine fell by 25% on average (17% in HSE06 at those structures), and two by over 75%. At the same structures, 31 r²SCAN barriers differed in VASP by 0.05 eV (root mean square; 6%). Against the RPA at the same structures, 36 barriers of defects with H were on average 12% lower in r²SCAN, and 7 to 8% in HSE06 and DD-PBE0, while HISS's scattered by 12%. For 24 of bare vacancies, the root mean square difference was 5% in HSE06 and DD-PBE0, 10% in r²SCAN and 14% in HISS. ", "lab_check": "We found no measurement of single hops in a film, or of H⁻'s, so only H⁺'s long-range diffusion was tested. For H⁺ in crystalline In₂O₃, HSE06's diffusivity at 450 °C was 6 times the measured one, within our bar of 30 times, but its activation energy was 44% (0.21 eV) too high, which misses our bar of 25%. In amorphous InGaZnO₄, HSE06's diffusivity (a geometric mean of eight cells) was off from four measured ones by a factor of 12 (from the logarithms' root mean square), within the bar of 30, being about 12 times too low at 100 °C and 19 times too high at 400. Its activation energy was 54% (0.44 eV) over the slope through those four, which misses the bar of 25%, and the other methods' were 46 to 68% over. The search was widened after the first comparison, in which HSE06 had a factor of 14 and 61%. The four are from one study, by way of a later paper's figure, of films rich in H whose ratio we took to be 1:1:1, and don't lie on one line: deuterium's slope up to 200 °C is 0.89 eV, and H's from 300 °C is 1.29. In crystalline ZnO, where we set no bar as measured slopes disagree, HSE06's diffusivity at 300 °C was about 85 times two measured ones, which traps may lower. Models of films' anneals and transistors' drift that were built on like calculations have missed their tests against measurements.", "cell": {"atoms": "Ga24 Zn48 O84", "side_Å": 12.56, "film's_density_g/cm³": 5.14}, "site": "cell 4, site 104, an O that was chosen at random, apart from its cell's others", "charges": [{"charge": "+1", "start": {"hydrogen_is": "a hydroxyl", "hydrogen": [{"nearest_O_Å": 0.979, "next_O_Å": 2.01, "between_those_O_Å": 2.93, "nearest_O's_metals": "Ga at 2.04 Å (5 O), Zn at 2.08 Å (4 O)", "Bader_charge_e": 0.59}]}, "search": "17 relaxations at neighbouring places, 30 NEBs and 35 saddles", "hops": [{"hop": "the proton moves to another O", "saddles_on_the_way": 2, "H_moves_Å": [1.12], "film's_change": {"furthest_move": "O by 1.21 Å", "move_over_0.5_Å": "4 O and 1 Ga", "bonds_broken": "1 Ga–O and 2 Zn–O", "bonds_made": "1 Ga–O and 1 Zn–O"}, "saddle": {"its_unstable_mode_moves_most": "H", "hydrogen": [{"nearest_O_Å": 1.2, "next_O_Å": 1.3, "between_those_O_Å": 2.48, "nearest_O's_metals": "Ga at 1.89 Å (4 O), Zn at 2.07 Å (4 O), Zn at 2.14 Å (4 O)", "Bader_charge_e": 0.61}], "atoms_within_3.5_Å_of_the_moving_H_xyz": "H 0.00 0.00 0.00; O 0.17 -1.14 0.34; O -0.25 1.12 -0.61; Zn 0.19 -1.55 -1.69; Ga -1.37 -1.60 1.34; Ga 1.65 1.45 -1.46; Zn -1.99 0.87 -1.61; O 1.67 -0.30 -2.11; Ga 0.07 2.67 0.50; O 1.81 2.18 0.33; O -1.74 -0.13 2.36; O -1.79 -0.92 -2.24; Zn 1.91 -1.98 1.26; Zn -2.44 1.44 1.49; O -0.69 2.33 2.10; Zn -0.17 0.71 3.36; O -2.81 -2.06 0.29", "imaginary_wavenumber_cm⁻¹": 938}, "end": {"hydrogen_is": "a hydroxyl", "hydrogen": [{"nearest_O_Å": 0.973, "next_O_Å": 2.63, "between_those_O_Å": 3.54, "nearest_O's_metals": "Ga at 1.94 Å (4 O), Zn at 2.21 Å (4 O), Zn at 2.21 Å (4 O)", "Bader_charge_e": 0.59}]}, "end_over_the_start_eV": {"r²SCAN": 0.39, "HSE06": 0.42, "DD-PBE0": 0.43, "HISS": 0.46, "HSE06, relaxed": 0.42}, "barrier_eV": {"r²SCAN": 0.64, "HSE06": 0.68, "DD-PBE0": 0.72, "HISS": 0.76, "HSE06, relaxed": 0.68}, "barrier's_range_across_methods": {"eV": 0.12, "percent_of_their_mean": 17}, "zero-point_change_eV": -0.14, "rates": {"100 °C": {"prefactor_THz": 1300.0, "log10_of_the_rate_per_second": {"r²SCAN": 6.5, "HSE06": 5.9, "DD-PBE0": 5.4, "HISS": 4.9, "HSE06, relaxed": 5.9}, "range_in_decades": 1.6, "H's_rate_over_D's": 4.6}, "250 °C": {"prefactor_THz": 350.0, "log10_of_the_rate_per_second": {"r²SCAN": 8.4, "HSE06": 8.0, "DD-PBE0": 7.6, "HISS": 7.2, "HSE06, relaxed": 8.0}, "range_in_decades": 1.2, "H's_rate_over_D's": 3.0}, "400 °C": {"prefactor_THz": 180.0, "log10_of_the_rate_per_second": {"r²SCAN": 9.5, "HSE06": 9.2, "DD-PBE0": 8.9, "HISS": 8.6, "HSE06, relaxed": 9.2}, "range_in_decades": 0.9, "H's_rate_over_D's": 2.4}}}, {"hop": "the proton moves to another O", "saddles_on_the_way": 1, "H_moves_Å": [3.03], "film's_change": {"furthest_move": "Zn by 0.98 Å", "move_over_0.5_Å": "1 Zn and 1 O", "bonds_broken": "1 Zn–O", "bonds_made": "1 Ga–O and 2 Zn–O"}, "saddle": {"its_unstable_mode_moves_most": "H", "hydrogen": [{"nearest_O_Å": 1.0, "next_O_Å": 1.73, "between_those_O_Å": 2.56, "nearest_O's_metals": "Ga at 1.88 Å (4 O), Zn at 2.05 Å (4 O), Zn at 2.22 Å (4 O)", "Bader_charge_e": 0.62}], "atoms_within_3.5_Å_of_the_moving_H_xyz": "H 0.00 0.00 0.00; O -0.26 0.62 0.74; O 0.06 0.03 -1.73; Ga 0.58 2.03 -0.17; Zn -2.08 -0.31 0.69; O 2.12 1.19 -0.56; O -1.24 -1.77 1.62; Ga 1.88 0.00 -2.22; Zn -1.62 -0.75 -2.36; O -2.96 -0.30 -1.00; Zn -1.27 2.12 2.02; O 0.54 -3.14 -0.39; Zn 0.51 -1.60 2.75; O 0.05 2.94 -1.67; O 1.82 -0.27 2.92; Ga -0.99 -3.27 0.55; O -0.11 3.33 1.04", "imaginary_wavenumber_cm⁻¹": 238}, "end": {"hydrogen_is": "a hydroxyl", "hydrogen": [{"nearest_O_Å": 1.001, "next_O_Å": 1.66, "between_those_O_Å": 2.65, "nearest_O's_metals": "Ga at 1.91 Å (5 O), Zn at 2.02 Å (4 O), Zn at 2.02 Å (4 O)", "Bader_charge_e": 0.64}]}, "end_over_the_start_eV": {"r²SCAN": 0.05, "HSE06": 0.06, "DD-PBE0": 0.05, "HISS": 0.06, "HSE06, relaxed": 0.05}, "barrier_eV": {"r²SCAN": 0.85, "HSE06": 0.85, "DD-PBE0": 0.84, "HISS": 0.83, "HSE06, relaxed": 0.85}, "barrier's_range_across_methods": {"eV": 0.02, "percent_of_their_mean": 2}, "zero-point_change_eV": -0.03, "rates": {"100 °C": {"prefactor_THz": 25.0, "log10_of_the_rate_per_second": {"r²SCAN": 1.8, "HSE06": 1.9, "DD-PBE0": 2.1, "HISS": 2.1, "HSE06, relaxed": 1.9}, "range_in_decades": 0.3, "H's_rate_over_D's": 1.5}, "250 °C": {"prefactor_THz": 21.0, "log10_of_the_rate_per_second": {"r²SCAN": 5.1, "HSE06": 5.2, "DD-PBE0": 5.2, "HISS": 5.3, "HSE06, relaxed": 5.2}, "range_in_decades": 0.2, "H's_rate_over_D's": 1.4}, "400 °C": {"prefactor_THz": 19.0, "log10_of_the_rate_per_second": {"r²SCAN": 6.9, "HSE06": 6.9, "DD-PBE0": 7.0, "HISS": 7.0, "HSE06, relaxed": 6.9}, "range_in_decades": 0.2, "H's_rate_over_D's": 1.3}}}, {"hop": "the proton moves to another O", "saddles_on_the_way": 2, "H_moves_Å": [2.02], "film's_change": {"furthest_move": "O by 1.34 Å", "move_over_0.5_Å": "5 O and 2 Zn", "bonds_broken": "1 Ga–O and 5 Zn–O", "bonds_made": "1 Ga–O and 4 Zn–O"}, "saddle": {"its_unstable_mode_moves_most": "H", "hydrogen": [{"nearest_O_Å": 1.196, "next_O_Å": 1.26, "between_those_O_Å": 2.45, "nearest_O's_metals": "Ga at 1.89 Å (4 O), Zn at 2.03 Å (4 O), Ga at 2.21 Å (5 O)", "Bader_charge_e": 0.61}], "atoms_within_3.5_Å_of_the_moving_H_xyz": "H 0.00 0.00 0.00; O 1.10 0.36 -0.29; O -1.21 -0.18 0.29; Zn -0.72 -0.24 2.17; Zn -1.09 -0.83 -1.86; Zn -1.78 1.66 -0.32; Ga 1.72 1.38 1.18; O -1.08 1.06 -2.05; Zn 0.85 1.33 -2.05; O 0.85 0.84 2.67; O -0.27 -2.52 -1.51; Ga 3.22 -0.05 -0.75", "imaginary_wavenumber_cm⁻¹": 838}, "end": {"hydrogen_is": "a hydroxyl", "hydrogen": [{"nearest_O_Å": 0.994, "next_O_Å": 1.72, "between_those_O_Å": 2.67, "nearest_O's_metals": "Zn at 1.95 Å (4 O), Zn at 2.03 Å (4 O)", "Bader_charge_e": 0.61}]}, "end_over_the_start_eV": {"r²SCAN": 0.81, "HSE06": 0.86, "DD-PBE0": 0.91, "HISS": 1.0, "HSE06, relaxed": 0.86}, "barrier_eV": {"r²SCAN": 1.06, "HSE06": 1.12, "DD-PBE0": 1.18, "HISS": 1.32, "HSE06, relaxed": 1.12}, "barrier's_range_across_methods": {"eV": 0.26, "percent_of_their_mean": 22}, "zero-point_change_eV": -0.18, "rates": {"100 °C": {"prefactor_THz": 16000.0, "log10_of_the_rate_per_second": {"r²SCAN": 1.9, "HSE06": 1.1, "DD-PBE0": 0.2, "HISS": -1.6, "HSE06, relaxed": 1.1}, "range_in_decades": 3.5, "H's_rate_over_D's": 4.1}, "250 °C": {"prefactor_THz": 4100.0, "log10_of_the_rate_per_second": {"r²SCAN": 5.4, "HSE06": 4.8, "DD-PBE0": 4.2, "HISS": 2.9, "HSE06, relaxed": 4.8}, "range_in_decades": 2.5, "H's_rate_over_D's": 2.8}, "400 °C": {"prefactor_THz": 2000.0, "log10_of_the_rate_per_second": {"r²SCAN": 7.4, "HSE06": 6.9, "DD-PBE0": 6.4, "HISS": 5.4, "HSE06, relaxed": 6.9}, "range_in_decades": 1.9, "H's_rate_over_D's": 2.3}}, "notes": ["Its prefactor is unusually large, as the modes are much softer at the saddle. The harmonic rate may be too high, or another of its saddles may limit it."]}]}, {"charge": "−1", "start": {"hydrogen_is": "H on metal", "hydrogen": [{"nearest_O_Å": 2.558, "its_metals": "Zn at 1.58 Å (3 O), Zn at 1.75 Å (3 O)", "Bader_charge_e": -0.4}]}, "search": "41 relaxations at neighbouring places, 16 NEBs and 16 saddles", "ionising": "It can give electrons to the conduction band, as it becomes a hydroxyl. In r²SCAN the lowest such way found has its top 1.40 eV over the start. That is only an upper bound, and has no rate, since the band lies well over its true edge at this k-point.", "hops": [{"hop": "H moves among the metals", "saddles_on_the_way": 2, "H_moves_Å": [4.29], "film's_change": {"furthest_move": "O by 1.11 Å", "move_over_0.5_Å": "1 O and 3 Zn", "bonds_broken": "3 Zn–O", "bonds_made": "4 Zn–O"}, "saddle": {"its_unstable_mode_moves_most": "H", "hydrogen": [{"nearest_O_Å": 2.603, "its_metals": "Zn at 1.64 Å (3 O), Zn at 2.08 Å (3 O)", "Bader_charge_e": -0.42}], "atoms_within_3.5_Å_of_the_moving_H_xyz": "H 0.00 0.00 0.00; Zn 1.51 0.48 0.42; Zn -0.11 -1.16 1.73; O -0.72 0.47 2.46; O 1.82 -1.31 1.51; O 2.65 -0.27 -0.99; O 1.99 2.03 1.62; Zn -1.82 1.94 2.02; Zn 0.72 3.20 0.94; O -2.59 2.25 0.21; Zn 2.05 0.04 -2.81", "imaginary_wavenumber_cm⁻¹": 93}, "end": {"hydrogen_is": "H on metal", "hydrogen": [{"nearest_O_Å": 2.712, "its_metals": "Zn at 1.69 Å (4 O), Zn at 1.71 Å (3 O)", "Bader_charge_e": -0.41}]}, "end_over_the_start_eV": {"r²SCAN": -0.05, "HSE06": -0.07, "DD-PBE0": -0.09, "HISS": -0.06, "HSE06, relaxed": -0.07}, "barrier_eV": {"r²SCAN": 0.64, "HSE06": 0.6, "DD-PBE0": 0.6, "HISS": 0.6, "HSE06, relaxed": 0.61}, "barrier's_range_across_methods": {"eV": 0.05, "percent_of_their_mean": 8}, "zero-point_change_eV": -0.03, "rates": {"100 °C": {"prefactor_THz": 7.8, "log10_of_the_rate_per_second": {"r²SCAN": 4.2, "HSE06": 4.8, "DD-PBE0": 4.8, "HISS": 4.8, "HSE06, relaxed": 4.7}, "range_in_decades": 0.7, "H's_rate_over_D's": 1.4}, "250 °C": {"prefactor_THz": 6.7, "log10_of_the_rate_per_second": {"r²SCAN": 6.6, "HSE06": 7.0, "DD-PBE0": 7.1, "HISS": 7.1, "HSE06, relaxed": 7.0}, "range_in_decades": 0.5, "H's_rate_over_D's": 1.2}, "400 °C": {"prefactor_THz": 6.1, "log10_of_the_rate_per_second": {"r²SCAN": 8.0, "HSE06": 8.3, "DD-PBE0": 8.3, "HISS": 8.3, "HSE06, relaxed": 8.2}, "range_in_decades": 0.4, "H's_rate_over_D's": 1.2}}}, {"hop": "from H on metal to a hydroxyl", "saddles_on_the_way": 1, "H_moves_Å": [2.89], "film's_change": {"furthest_move": "Zn by 0.37 Å"}, "saddle": {"its_unstable_mode_moves_most": "H", "hydrogen": [{"nearest_O_Å": 1.357, "next_O_Å": 2.82, "between_those_O_Å": 3.95, "nearest_O's_metals": "Ga at 1.82 Å (4 O), Zn at 2.00 Å (4 O), Zn at 2.12 Å (3 O)", "its_metals": "Zn at 1.73 Å (3 O), Zn at 1.86 Å (3 O)", "Bader_charge_e": 0.04}], "atoms_within_3.5_Å_of_the_moving_H_xyz": "H 0.00 0.00 0.00; O -1.30 -0.04 0.37; Zn -0.37 -1.37 -0.99; Zn 1.72 0.22 -0.69; Ga -1.93 1.46 -0.44; O 2.49 -1.04 0.83; Zn 1.40 -0.83 2.35; O -0.37 -0.27 2.99; Zn -2.14 -0.55 2.11; O 1.87 2.29 -0.90; O -1.11 2.94 0.28; O -1.28 -2.93 -0.04; O -1.94 1.27 -2.31; O -0.53 -1.96 -2.81", "imaginary_wavenumber_cm⁻¹": 1267}, "end": {"hydrogen_is": "a hydroxyl", "hydrogen": [{"nearest_O_Å": 0.974, "next_O_Å": 1.96, "between_those_O_Å": 2.61, "nearest_O's_metals": "Ga at 1.86 Å (4 O), Zn at 2.07 Å (4 O), Zn at 2.27 Å (3 O)", "Bader_charge_e": 0.59}], "trapped_electrons": {"of_the_highest_filled_level": "Zn with 3 O has 22% (and gains 0.53 e), Zn with 3 O has 22% (and gains 0.50 e)", "closest_of_those_metals": "Zn–Zn at 2.43 Å, against 3.26 in the perfect film"}}, "end_over_the_start_eV": {"r²SCAN": 0.57, "HSE06": 0.54, "DD-PBE0": 0.6, "HISS": 0.73, "HSE06, relaxed": 0.54}, "barrier_eV": {"r²SCAN": 1.39, "HSE06": 1.46, "DD-PBE0": 1.55, "HISS": 1.73, "HSE06, relaxed": 1.46}, "barrier's_range_across_methods": {"eV": 0.33, "percent_of_their_mean": 22}, "zero-point_change_eV": -0.08, "rates": {"100 °C": {"prefactor_THz": 160.0, "log10_of_the_rate_per_second": {"r²SCAN": -4.6, "HSE06": -5.6, "DD-PBE0": -6.7, "HISS": -9.1, "HSE06, relaxed": -5.6}, "range_in_decades": 4.5, "H's_rate_over_D's": 4.0}, "250 °C": {"prefactor_THz": 50.0, "log10_of_the_rate_per_second": {"r²SCAN": 0.3, "HSE06": -0.4, "DD-PBE0": -1.2, "HISS": -2.9, "HSE06, relaxed": -0.4}, "range_in_decades": 3.2, "H's_rate_over_D's": 2.2}, "400 °C": {"prefactor_THz": 32.0, "log10_of_the_rate_per_second": {"r²SCAN": 3.1, "HSE06": 2.5, "DD-PBE0": 1.9, "HISS": 0.6, "HSE06, relaxed": 2.5}, "range_in_decades": 2.5, "H's_rate_over_D's": 1.8}}, "notes": ["At the end, in r²SCAN, the highest filled level lies over the conduction edge or within 0.3 eV of it, so in a larger cell the band may take its electrons."]}]}], "note_on_the_runs": "A run of rough relaxations has up to four, with the time of all and the steps of the longest.", "run_times": ["rough r²SCAN relaxations of a search, in our DFT code, 17 runs (157 atoms): 132 to 1,594 s each on 4 vCPUs (AMD EPYC, Intel Xeon).", "rough r²SCAN bands, with their saddles and descents, in our DFT code, 18 runs (157 atoms): 151 to 4,131 s each on 8 vCPUs (AMD EPYC, Intel Xeon).", "rough r²SCAN bands, with their saddles and descents, in our DFT code, 28 runs (157 atoms): 180 to 5,591 s each on 4 vCPUs (AMD EPYC, Intel Xeon).", "r²SCAN saddle search and single point, in our DFT code, 6 runs (157 atoms): 159 to 219 s each on 8 vCPUs (AMD EPYC).", "single points in HSE06, DD-PBE0, HISS, with the search for lower states, in our DFT code, 10 runs (157 atoms): 38 to 68 s each on one H100.", "HSE06 saddle search and single point, in our DFT code, 5 runs (157 atoms): 26 to 33 s each on one H100.", "r²SCAN relaxation and single point, in our DFT code, 5 runs (157 atoms): 141 to 595 s each on 8 vCPUs (AMD EPYC, Intel Xeon).", "HSE06 relaxation and single point, in our DFT code, 5 runs (157 atoms): 23 to 36 s each on one H100.", "the whole cell's rough r²SCAN force constants, by finite differences, in our DFT code, 7 runs (157 atoms): 153 to 182 s each on one H100."]}